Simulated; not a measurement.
{"series": "Guests in place of Ru at the coincidence interface of RuAl(110) with N-terminated TiN(111)", "what_changes": "the guest", "about": "These values are gathered from the members' own records, and the series may have further members that aren't given here. A pair of members is compared in the methods that have both. The methods disagree on it if two put it in opposite orders, each by more than any stated margin, and it's otherwise too close to tell if one is within that margin. Signs are counted likewise. A percentage is null where the mean size is within the margin. Agreement between methods doesn't show that they're right.", "quantities": [{"quantity": "segregation energy, in eV: the guest's lowest form at the interface less its lowest in the bulk, so negative where it's bound", "methods_and_checks": [{"for": ["Al in place of Ru", "Si in place of Ru", "P in place of Ru"], "about": "r²SCAN relaxations, from a learned potential's search, with the other methods as single points on those structures, scaled to their own lattices. They're at 0 K, with one guest in a small periodic cell. A guest is kept to its named sort of site, in the bulk too, though it may prefer another. In our tests on 6 cases at interfaces, twice the area moved the lowest segregation energy by 0.04 eV on average (8% of the mean size, and at most 0.11 eV), and the change in the work of separation by 0.07 eV on average (8% of the mean size, and at most 0.18 eV). Harder searches on other potentials found a form over 0.05 eV lower, in the bulk or at the interface, in none of 20 random cases, and on the faces in 4 of 20. None of those tests had a compound wire or SiO2. The perfect crystal's energy, from which a segregation energy counts, is corrected to a cell of 432 sites, by r²SCAN's change there, in every method. Too few measurements could be compared to pass or fail our segregation energies at interfaces. Against the only one, a loosely measured enthalpy at Al's interface with Al₂O₃, r²SCAN bound the guest too weakly, by 57% of the measured size."}, {"for": ["S in place of Ru", "Cl in place of Ru", "Ti in place of Ru", "Ni in place of Ru", "Cu in place of Ru", "W in place of Ru"], "about": "r²SCAN relaxations, from a learned potential's search, with the other methods as single points on those structures, scaled to their own lattices. They're at 0 K, with one guest in a small periodic cell. A guest is kept to its named sort of site, in the bulk too, though it may prefer another. In our tests on 6 cases at interfaces, twice the area moved the lowest segregation energy by 0.04 eV on average (8% of the mean size, and at most 0.11 eV), and the change in the work of separation by 0.07 eV on average (8% of the mean size, and at most 0.18 eV). Harder searches on other potentials found a form over 0.05 eV lower, in the bulk or at the interface, in none of 20 random cases, and on the faces in 4 of 20. None of those tests had a compound wire or SiO2. Too few measurements could be compared to pass or fail our segregation energies at interfaces. Against the only one, a loosely measured enthalpy at Al's interface with Al₂O₃, r²SCAN bound the guest too weakly, by 57% of the measured size."}, {"for": ["Mn in place of Ru", "Co in place of Ru"], "about": "r²SCAN relaxations, from a learned potential's search, with the other methods as single points on those structures, scaled to their own lattices. They're at 0 K, with one guest in a small periodic cell. A guest is kept to its named sort of site, in the bulk too, though it may prefer another. In our tests on 6 cases at interfaces, twice the area moved the lowest segregation energy by 0.04 eV on average (8% of the mean size, and at most 0.11 eV), and the change in the work of separation by 0.07 eV on average (8% of the mean size, and at most 0.18 eV). Harder searches on other potentials found a form over 0.05 eV lower, in the bulk or at the interface, in none of 20 random cases, and on the faces in 4 of 20. None of those tests had a compound wire or SiO2. Too few measurements could be compared to pass or fail our segregation energies at interfaces. Against the only one, a loosely measured enthalpy at Al's interface with Al₂O₃, r²SCAN bound the guest too weakly, by 57% of the measured size."}], "members": [{"member": "Al in place of Ru", "r²SCAN": -1.21, "PBEsol": -1.36, "RPBE": -1.15}, {"member": "Si in place of Ru", "r²SCAN": -1.25, "PBEsol": -1.29, "RPBE": -1.19}, {"member": "P in place of Ru", "r²SCAN": -1.28, "PBEsol": -1.31, "RPBE": -1.16}, {"member": "S in place of Ru", "r²SCAN": -1.61, "PBEsol": -1.43, "RPBE": -1.48}, {"member": "Cl in place of Ru", "r²SCAN": -2.05, "PBEsol": -1.95, "RPBE": -1.79}, {"member": "Ti in place of Ru", "r²SCAN": -2.5, "PBEsol": -2.72, "RPBE": -2.45}, {"member": "Mn in place of Ru", "r²SCAN": -0.77, "PBEsol": -0.74, "RPBE": -0.68}, {"member": "Co in place of Ru", "r²SCAN": -0.61, "PBEsol": -0.48, "RPBE": -0.45}, {"member": "Ni in place of Ru", "r²SCAN": -0.4, "PBEsol": -0.41, "RPBE": -0.39}, {"member": "Cu in place of Ru", "r²SCAN": -0.46, "PBEsol": -0.46, "RPBE": -0.4}, {"member": "W in place of Ru", "r²SCAN": -1.21, "PBEsol": -1.51, "RPBE": -1.27}], "agreement": {"margin": 0.05, "PBEsol against r²SCAN": {"on_each_member's_sign": {"agree": 11, "disagree": 0}, "on_each_pair's_order": {"agree": 46, "disagree": 2, "too_close_to_tell": 7}, "mean_difference": -0.0282, "mean_absolute_difference_as_percent_of_the_mean_size": 8.9, "mean_absolute_difference_in_changes_between_members_as_percent_of_their_mean_size": 22.6}, "RPBE against r²SCAN": {"on_each_member's_sign": {"agree": 11, "disagree": 0}, "on_each_pair's_order": {"agree": 47, "disagree": 1, "too_close_to_tell": 7}, "mean_difference": 0.0855, "mean_absolute_difference_as_percent_of_the_mean_size": 7.9, "mean_absolute_difference_in_changes_between_members_as_percent_of_their_mean_size": 12.4}}}, {"quantity": "change in the ideal work of separation, in eV for each guest, when the interface is parted into two free faces, with the guest on the face of the wire", "methods_and_checks": [{"for": ["Al in place of Ru", "Si in place of Ru", "P in place of Ru", "S in place of Ru", "Cl in place of Ru", "Ti in place of Ru", "Cu in place of Ru", "W in place of Ru"], "about": "r²SCAN relaxations, from a learned potential's search, with the other methods as single points on those structures, scaled to their own lattices. They're at 0 K, with one guest in a small periodic cell. A guest is kept to its named sort of site, in the bulk too, though it may prefer another. In our tests on 6 cases at interfaces, twice the area moved the lowest segregation energy by 0.04 eV on average (8% of the mean size, and at most 0.11 eV), and the change in the work of separation by 0.07 eV on average (8% of the mean size, and at most 0.18 eV). Harder searches on other potentials found a form over 0.05 eV lower, in the bulk or at the interface, in none of 20 random cases, and on the faces in 4 of 20. None of those tests had a compound wire or SiO2. This sort missed its lab check, of the sign of a guest's effect on adhesion. With the guest in the lowest form that counted on either face, r²SCAN (in some cases r²SCAN+rVV10) had the right sign in 12 of 13 cases where it lowers a measured adhesion, and in 6 of 11 where it raises one (3 of 11 before we found values on oxides' faces unsound, and stopped counting them). With the guest kept on the wire's face those were 9 of 13 and 9 of 11. Most of the measurements are loose, and a bare face can be far more reactive than a real one."}, {"for": ["Mn in place of Ru", "Co in place of Ru"], "about": "r²SCAN relaxations, from a learned potential's search, with the other methods as single points on those structures, scaled to their own lattices. They're at 0 K, with one guest in a small periodic cell. A guest is kept to its named sort of site, in the bulk too, though it may prefer another. In our tests on 6 cases at interfaces, twice the area moved the lowest segregation energy by 0.04 eV on average (8% of the mean size, and at most 0.11 eV), and the change in the work of separation by 0.07 eV on average (8% of the mean size, and at most 0.18 eV). Harder searches on other potentials found a form over 0.05 eV lower, in the bulk or at the interface, in none of 20 random cases, and on the faces in 4 of 20. None of those tests had a compound wire or SiO2. This sort missed its lab check, of the sign of a guest's effect on adhesion. With the guest in the lowest form that counted on either face, r²SCAN (in some cases r²SCAN+rVV10) had the right sign in 12 of 13 cases where it lowers a measured adhesion, and in 6 of 11 where it raises one (3 of 11 before we found values on oxides' faces unsound, and stopped counting them). With the guest kept on the wire's face those were 9 of 13 and 9 of 11. Most of the measurements are loose, and a bare face can be far more reactive than a real one."}], "members": [{"member": "Al in place of Ru", "note": "In r²SCAN, on the faces, the cell without the guest is magnetic, which may be an artefact.", "r²SCAN": 0.25, "PBEsol": 0.25, "RPBE": 0.24}, {"member": "Si in place of Ru", "note": "In r²SCAN, on the faces, the cell without the guest is magnetic, which may be an artefact. In r²SCAN, on the faces, the final single point has forces of up to 0.35 eV/Å, so the form may lie somewhat lower.", "r²SCAN": -0.15, "PBEsol": -0.18, "RPBE": -0.12}, {"member": "P in place of Ru", "note": "In r²SCAN, on the faces, the cell without the guest is magnetic, which may be an artefact.", "r²SCAN": -0.69, "PBEsol": -0.65, "RPBE": -0.63}, {"member": "S in place of Ru", "note": "In r²SCAN, on the faces, the cell without the guest is magnetic, which may be an artefact.", "r²SCAN": -1.22, "PBEsol": -1.25, "RPBE": -1.25}, {"member": "Cl in place of Ru", "note": "In r²SCAN, on the faces, the cell without the guest is magnetic, which may be an artefact.", "r²SCAN": -2.63, "PBEsol": -2.47, "RPBE": -2.72}, {"member": "Ti in place of Ru", "note": "In r²SCAN, on the faces, the cell without the guest is magnetic, which may be an artefact.", "r²SCAN": 1.6, "PBEsol": 1.74, "RPBE": 1.59}, {"member": "Mn in place of Ru", "note": "In r²SCAN, on the faces, the cell without the guest is magnetic, which may be an artefact.", "r²SCAN": 0.23, "PBEsol": 0.36, "RPBE": 0.3}, {"member": "Co in place of Ru", "note": "In r²SCAN, on the faces, the final single point has forces of up to 0.27 eV/Å, so the form may lie somewhat lower. In r²SCAN, on the faces, the cell without the guest is magnetic, which may be an artefact.", "r²SCAN": 0.38, "PBEsol": 0.56, "RPBE": 0.49}, {"member": "Cu in place of Ru", "note": "In r²SCAN, on the faces, the cell without the guest is magnetic, which may be an artefact.", "r²SCAN": -0.03, "PBEsol": -0.14, "RPBE": -0.12}, {"member": "W in place of Ru", "note": "In r²SCAN, on the faces, the cell without the guest is magnetic, which may be an artefact.", "r²SCAN": 0.21, "PBEsol": 0.48, "RPBE": 0.33}], "agreement": {"margin": 0.05, "PBEsol against r²SCAN": {"on_each_member's_sign": {"agree": 9, "disagree": 0, "too_close_to_tell": 1}, "on_each_pair's_order": {"agree": 41, "disagree": 0, "too_close_to_tell": 4}, "mean_difference": 0.075, "mean_absolute_difference_as_percent_of_the_mean_size": 14.7, "mean_absolute_difference_in_changes_between_members_as_percent_of_their_mean_size": 11.5}, "RPBE against r²SCAN": {"on_each_member's_sign": {"agree": 9, "disagree": 0, "too_close_to_tell": 1}, "on_each_pair's_order": {"agree": 41, "disagree": 0, "too_close_to_tell": 4}, "mean_difference": 0.016, "mean_absolute_difference_as_percent_of_the_mean_size": 8.4, "mean_absolute_difference_in_changes_between_members_as_percent_of_their_mean_size": 7.3}}}, {"quantity": "change in the ideal work of separation, in eV for each guest, when the interface is parted into two free faces, with the guest on the face of the other material", "methods_and_checks": [{"for": ["Al in place of Ru", "Si in place of Ru", "P in place of Ru", "Cl in place of Ru", "Ti in place of Ru", "Cu in place of Ru", "W in place of Ru"], "about": "r²SCAN relaxations, from a learned potential's search, with the other methods as single points on those structures, scaled to their own lattices. They're at 0 K, with one guest in a small periodic cell. A guest is kept to its named sort of site, in the bulk too, though it may prefer another. In our tests on 6 cases at interfaces, twice the area moved the lowest segregation energy by 0.04 eV on average (8% of the mean size, and at most 0.11 eV), and the change in the work of separation by 0.07 eV on average (8% of the mean size, and at most 0.18 eV). Harder searches on other potentials found a form over 0.05 eV lower, in the bulk or at the interface, in none of 20 random cases, and on the faces in 4 of 20. None of those tests had a compound wire or SiO2. This sort missed its lab check, of the sign of a guest's effect on adhesion. With the guest in the lowest form that counted on either face, r²SCAN (in some cases r²SCAN+rVV10) had the right sign in 12 of 13 cases where it lowers a measured adhesion, and in 6 of 11 where it raises one (3 of 11 before we found values on oxides' faces unsound, and stopped counting them). With the guest kept on the wire's face those were 9 of 13 and 9 of 11. Most of the measurements are loose, and a bare face can be far more reactive than a real one."}, {"for": ["Mn in place of Ru", "Co in place of Ru"], "about": "r²SCAN relaxations, from a learned potential's search, with the other methods as single points on those structures, scaled to their own lattices. They're at 0 K, with one guest in a small periodic cell. A guest is kept to its named sort of site, in the bulk too, though it may prefer another. In our tests on 6 cases at interfaces, twice the area moved the lowest segregation energy by 0.04 eV on average (8% of the mean size, and at most 0.11 eV), and the change in the work of separation by 0.07 eV on average (8% of the mean size, and at most 0.18 eV). Harder searches on other potentials found a form over 0.05 eV lower, in the bulk or at the interface, in none of 20 random cases, and on the faces in 4 of 20. None of those tests had a compound wire or SiO2. This sort missed its lab check, of the sign of a guest's effect on adhesion. With the guest in the lowest form that counted on either face, r²SCAN (in some cases r²SCAN+rVV10) had the right sign in 12 of 13 cases where it lowers a measured adhesion, and in 6 of 11 where it raises one (3 of 11 before we found values on oxides' faces unsound, and stopped counting them). With the guest kept on the wire's face those were 9 of 13 and 9 of 11. Most of the measurements are loose, and a bare face can be far more reactive than a real one."}], "members": [{"member": "Al in place of Ru", "note": "In r²SCAN, on the faces, the cell without the guest is magnetic, which may be an artefact.", "r²SCAN": -0.25, "PBEsol": -0.68, "RPBE": -0.07}, {"member": "Si in place of Ru", "note": "In r²SCAN, on the faces, the cell without the guest is magnetic, which may be an artefact. In r²SCAN, on the faces, the final single point has forces of up to 0.35 eV/Å, so the form may lie somewhat lower.", "r²SCAN": -0.36, "PBEsol": -0.89, "RPBE": -0.32}, {"member": "P in place of Ru", "note": "In r²SCAN, on the faces, the cell without the guest is magnetic, which may be an artefact.", "r²SCAN": -0.84, "PBEsol": -1.43, "RPBE": -0.82}, {"member": "Cl in place of Ru", "note": "In r²SCAN, on the faces, the cell without the guest is magnetic, which may be an artefact.", "r²SCAN": -1.97, "PBEsol": -1.3, "RPBE": -2.24}, {"member": "Ti in place of Ru", "note": "In r²SCAN, on the faces, the cell without the guest is magnetic, which may be an artefact.", "r²SCAN": -0.89, "PBEsol": -1.41, "RPBE": -0.7}, {"member": "Mn in place of Ru", "note": "In r²SCAN, on the faces, the cell without the guest is magnetic, which may be an artefact.", "r²SCAN": -0.28, "PBEsol": -0.34, "RPBE": 0.06}, {"member": "Co in place of Ru", "note": "In r²SCAN, on the faces, the final single point has forces of up to 0.27 eV/Å, so the form may lie somewhat lower. In r²SCAN, on the faces, the cell without the guest is magnetic, which may be an artefact.", "r²SCAN": 0.24, "PBEsol": 0.44, "RPBE": 0.62}, {"member": "Cu in place of Ru", "note": "In r²SCAN, on the faces, the cell without the guest is magnetic, which may be an artefact.", "r²SCAN": 0.91, "PBEsol": 0.55, "RPBE": 0.86}, {"member": "W in place of Ru", "note": "In r²SCAN, on the faces, the cell without the guest is magnetic, which may be an artefact.", "r²SCAN": -0.07, "PBEsol": -0.5, "RPBE": -0.03}], "agreement": {"margin": 0.05, "PBEsol against r²SCAN": {"on_each_member's_sign": {"agree": 9, "disagree": 0}, "on_each_pair's_order": {"agree": 31, "disagree": 3, "too_close_to_tell": 2}, "mean_difference": -0.228, "mean_absolute_difference_as_percent_of_the_mean_size": 65.2, "mean_absolute_difference_in_changes_between_members_as_percent_of_their_mean_size": 49.6}, "RPBE against r²SCAN": {"on_each_member's_sign": {"agree": 7, "disagree": 1, "too_close_to_tell": 1}, "on_each_pair's_order": {"agree": 32, "disagree": 1, "too_close_to_tell": 3}, "mean_difference": 0.0967, "mean_absolute_difference_as_percent_of_the_mean_size": 26.0, "mean_absolute_difference_in_changes_between_members_as_percent_of_their_mean_size": 25.7}}}]}